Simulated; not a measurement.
{"formula": "Y2Te2S", "space_group": "Ibam", "property": "phonon spectrum", "method": {"name": "harmonic phonons by finite displacements in r²SCAN+rVV10", "program": "The DFT code for the forces and phonopy 4.13 for the interpolation, with our own scripts for the force constants and sums", "known_error": "In our tests of r²SCAN on insulators without moments, the highest optical frequency at Γ, without any longitudinal shift, was typically 1.3% from the measured one (91 crystals) and the entropy at 298 K 1.2% (62), with nine in ten within about 6 and 4%, but one soft polar mode was 30% too low."}, "notes": ["The force constants are from frozen waves at 5 distinct wavevectors, on a superlattice that is at least 12 Å across.", "The band gap in r²SCAN+rVV10 is too small for Born charges, so the LO–TO splitting is left out near Γ, and the top of each band of modes may be too low. So may the highest frequency, and any gap between the bands may be too wide or not be real.", "The sums over the modes are given whether or not the crystal survives to each temperature, and leave out anharmonicity and thermal expansion.", "An instability between the calculated wavevectors could be missed, as could a weak one to a uniform strain.", "The Debye temperature is that of a Debye spectrum with the same mean frequency, and can lie far from the usual one, which rests on the sound waves.", "The dispersion's lines are in the reciprocal axes of the conventional cell, and run from Γ up to the wave that doubles the primitive cell. A point with * is interpolated, which is least sure for the lowest branches, and can make a real mode imaginary. Without the LO–TO splitting, its longitudinal modes may be too low at ζ = 0, and any interpolated point is less sure.", "Wavevectors q are in the reciprocal axes of the conventional cell. After ≡ comes the shortest equivalent one.", "The values leave out spin–orbit coupling."], "caution": "Some of these results are doubtful; see the notes after them.", "values": {"has_imaginary_modes": false, "highest_frequency_cm-1": 351, "optical_frequencies_at_gamma_cm-1": [42, 59, 62, 82, 82, 95, 96, 100, 106, 108, 110, 114, 120, 134, 136, 149, 156, 165, 165, 170, 170, 187, 212, 242, 261, 305, 349], "frequencies_at_zone_boundary_cm-1": {"q = (0, 0, 1) ≡ (0, 1, 0)": [37, 37, 40, 46, 51, 66, 76, 82, 84, 91, 99, 101, 104, 105, 123, 129, 132, 133, 147, 156, 158, 163, 170, 176, 192, 241, 242, 261, 309, 351], "q = (1/2, 1/2, 0)": [41, 42, 45, 53, 55, 63, 74, 76, 97, 98, 99, 100, 103, 108, 113, 117, 132, 136, 150, 166, 168, 169, 169, 175, 200, 210, 240, 264, 333, 348], "q = (1/2, 0, 1/2)": [51, 51, 64, 64, 64, 64, 74, 74, 88, 88, 94, 94, 110, 110, 118, 118, 135, 135, 162, 162, 165, 165, 187, 187, 192, 192, 289, 289, 307, 307], "q = (0, 1/2, 1/2)": [56, 56, 60, 60, 69, 69, 78, 78, 91, 91, 104, 104, 112, 112, 116, 116, 126, 126, 155, 155, 172, 172, 179, 179, 196, 196, 285, 285, 311, 311]}, "dispersion_cm-1": {"(ζ, 0, 0)": {"ζ = 0": [0, 0, 0, 42, 59, 62, 82, 82, 95, 96, 100, 106, 108, 110, 114, 120, 134, 136, 149, 156, 165, 165, 170, 170, 187, 212, 241, 261, 305, 349], "ζ = 1/2*": [41, 41, 45, 52, 54, 56, 71, 83, 84, 93, 97, 98, 103, 108, 124, 131, 134, 138, 150, 166, 167, 169, 169, 170, 199, 213, 240, 264, 331, 348], "ζ = 1": [37, 37, 40, 46, 51, 66, 76, 82, 84, 91, 99, 101, 104, 105, 123, 129, 132, 133, 147, 156, 158, 163, 170, 176, 192, 241, 242, 261, 309, 351]}, "(0, ζ, 0)": {"ζ = 0": [0, 0, 0, 42, 59, 62, 82, 82, 95, 96, 100, 106, 108, 110, 114, 120, 134, 136, 149, 156, 165, 165, 170, 170, 187, 212, 241, 261, 305, 349], "ζ = 1/2*": [22, 24, 41, 53, 65, 65, 80, 83, 83, 93, 101, 101, 105, 105, 114, 120, 122, 134, 148, 158, 166, 169, 170, 176, 187, 226, 242, 261, 307, 350], "ζ = 1": [37, 37, 40, 46, 51, 66, 76, 82, 84, 91, 99, 101, 104, 105, 123, 129, 132, 133, 147, 156, 158, 163, 170, 176, 192, 241, 242, 261, 309, 351]}, "(0, 0, ζ)": {"ζ = 0": [0, 0, 0, 42, 59, 62, 82, 82, 95, 96, 100, 106, 108, 110, 114, 120, 134, 136, 149, 156, 165, 165, 170, 170, 187, 212, 241, 261, 305, 349], "ζ = 1/2*": [50, 54, 62, 63, 63, 71, 72, 75, 83, 94, 101, 102, 112, 116, 121, 128, 128, 133, 153, 158, 167, 167, 171, 185, 193, 199, 285, 286, 310, 312], "ζ = 1": [37, 37, 40, 46, 51, 66, 76, 82, 84, 91, 99, 101, 104, 105, 123, 129, 132, 133, 147, 156, 158, 163, 170, 176, 192, 241, 242, 261, 309, 351]}}, "density_of_states": {"bin_width_cm-1": 20, "percent_of_modes": [0, 2, 11, 12, 13, 12, 10, 4, 14, 6, 2, 1, 1, 4, 2, 3, 2, 2]}, "mean_frequency_cm-1": 139, "mean_frequency_by_element_cm-1": {"Y": 131, "Te": 98, "S": 235}, "debye_temperature_of_the_mean_frequency_K": 266, "widest_gap_cm-1": 0, "zero_point_energy_meV_per_atom": 25.8, "vibrational_free_energy_meV_per_atom": {"50 K": 25, "100 K": 19, "200 K": -5, "298 K": -41, "600 K": -193, "1000 K": -455}, "vibrational_entropy_J_per_K_mol_atoms": {"50 K": 5.9, "100 K": 15.8, "200 K": 30.1, "298 K": 39.3, "600 K": 56.3, "1000 K": 69.0}, "isochoric_heat_capacity_J_per_K_mol_atoms": {"50 K": 10.3, "100 K": 17.9, "200 K": 22.6, "298 K": 23.8, "600 K": 24.6, "1000 K": 24.8}, "isochoric_specific_heat_at_298_K_J_per_g_K": 0.256, "mean_on_site_force_constant_N_per_m": {"Y": 107, "Te": 82, "S": 119}, "rms_displacement_along_one_axis_at_298_K_Å": {"Y": 0.103, "Te": 0.102, "S": 0.117}, "rms_displacement_along_one_axis_at_0_K_Å": {"Y": 0.043, "Te": 0.04, "S": 0.055}, "rms_displacement_by_axis_at_298_K_Å": {"Y": {"a": 0.099, "b": 0.09, "c": 0.118}, "Te": {"a": 0.099, "b": 0.085, "c": 0.119}, "S": {"a": 0.089, "b": 0.157, "c": 0.093}}}, "structure": {"cell": {"a": 7.928, "b": 11.557, "c": 6.384}, "sites": [["Y", "8j", 0.2335, 0.1002, 0], ["Te", "8j", 0.1274, 0.3524, 0], ["S", "4a", 0, 0, 0.25]], "relaxed_in": "r²SCAN+rVV10", "starting_structure": "a calculated one from the Alexandria database"}, "ground_state": {"method": "r²SCAN+rVV10", "program": "dft", "energy_above_hull_meV_per_atom": 60, "magnetic_order": "none"}, "notes_on_the_results": {"notes": ["With so small a gap the electrons are smeared by 0.15 eV, as a metal's are, which can put some of them across it.", "The zone's boundary is listed only where a wave doubles the cell. The softest mode there has 55% of its kinetic energy on Y, 35% on Te and 10% on S, and moves the atoms mostly along c.", "The spectrum has no gap wider than 6 cm⁻¹.", "The remaining notes are on the crystal's structure and ground state.", "In r²SCAN+rVV10, a gap as narrow as this crystal's is often half the real one, or less."]}, "run_times": {"this_property": ["r²SCAN+rVV10 single point, 42 runs: from 12 s (10 atoms, 256 k-points) to 95 s (20 atoms, 128 k-points) on 16 vCPUs, summing to 36 min.", "phonopy, phonon spectrum and thermal properties from given force constants (10 atoms): 3 s on 4 vCPUs (AMD EPYC).", "phonopy, phonon density of states from given force constants (10 atoms): 2 s on 4 vCPUs (AMD EPYC).", "phonopy, phonon dispersion from given force constants (10 atoms): 2 s on 4 vCPUs (AMD EPYC).", "Together these used 9.7 vCPU-hours."]}}